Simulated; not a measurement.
{"formula": "Ca5CoO6", "space_group": "C2/m", "property": "magnetic ground state among collinear orders", "method": {"name": "r²SCAN+U (U = 2.3 eV on Co)", "program": "dft", "known_error": "On oxides and halides with a U in our tests, it told rightly whether a magnet has a net moment or is an antiferromagnet in 158 of 184, missed measured ordered moments by 0.3 μB on average, and gave an order to 10 of 11 that really have none. Its competing phases and elements may have used any of our builds. Put on one zero, their energies agreed within 0.13 meV per atom in nine of ten, but about one magnetic run in fifty ended in another state."}, "notes": ["The moments are spins alone, and a site's is that within a sphere whose radius is about 0.4 of its atom's shortest bond.", "A label such as O1 counts that element's sites, in the structure's order.", "In our tests on oxides, the gap in r²SCAN with a U missed measured ones by 0.5 eV on average, and was about as often too wide as too narrow."], "caution": "Some of these results are doubtful; see the notes after them.", "values": {"magnetic_order": "ferromagnetic", "kind_of_order_is_decided_in_this_method": false, "net_moment_μB_per_formula_unit": 3.0, "magnetisation_T": 0.22, "site_moments_μB": {"Co": 2.67, "O1": 0.04, "O2": 0.04}, "list_of_orders": [{"order": "spins opposed in 3/4 of the Co–Co pairs at 5.76 Å and all at 6.65 Å", "energy_meV_per_magnetic_atom": -0.2}, {"order": "spins opposed in 1/4 of the Co–Co pairs at 5.76 Å and all at 6.65 Å", "energy_meV_per_magnetic_atom": -0.2}, {"order": "spins opposed in half of the Co–Co pairs at 5.76 Å and all at 6.65 Å", "energy_meV_per_magnetic_atom": -0.1}, {"order": "spins opposed in half of the Co–Co pairs at 5.76 Å and none at 6.65 Å", "energy_meV_per_magnetic_atom": 0.0}, {"order": "parallel spins", "energy_meV_per_magnetic_atom": 0}]}, "structure": {"cell": {"a": 5.76, "b": 10.001, "c": 5.757, "beta": 109.44}, "sites": [["Ca", "2a", 0, 0, 0], ["Ca", "4g", 0, 0.3361, 0], ["Ca", "4h", 0, 0.1675, 0.5], ["Co", "2d", 0, 0.5, 0.5], ["O", "4i", 0.2593, 0, 0.7417], ["O", "8j", 0.2434, 0.3385, 0.7457]], "relaxed_in": "r²SCAN+U (U = 2.3 eV on Co)", "starting_structure": "a calculated one from the Alexandria database"}, "ground_state": {"method": "r²SCAN+U", "program": "dft", "energy_above_hull_meV_per_atom": 39}, "notes_on_the_results": {"notes": ["By their coarse meshes of k-points, the list's energies can be several meV off.", "The lowest orders that were compared lie within 1 meV per magnetic atom of each other, so in this method the crystal would order only below about 10 K, if at all, unless other pairs of spins couple more strongly.", "The magnetic order is undecided, since the lowest states are too close to rank with confidence. One of them has opposed spins and no net moment, and the values are for another.", "No state is clearly lower than this one, of those found from seven collinear starts. The list's distances and energies, per Co, are from rougher runs with fewer k-points, on the structure relaxed from parallel spins. With the full k-points, and relaxed only where that promised a gain, the best other state lies 0.2 meV per Co lower. That is so slight that parallel spins are shown by convention. The gap depends on the order: in r²SCAN+U and on the same k-points, another state, with opposed spins and no net moment, has a gap that is 0.14 eV wider. The list leaves out further states, from +0.1 up.", "The electrons with a U may settle in several states, and this is the lowest that a search found in this cell."]}}